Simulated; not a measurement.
{"formula": "Sc4AgGaAl2", "space_group": "R-3m", "property": "surface energy and work function", "of": {"face": "(1 0 -1 1)", "terminations": ["half a plane of Al, with Sc at 0.51 Å and Ga at 1.01 Å beneath it as cut", "half a plane of Al, with Sc at 0.52 Å and Ag at 1.03 Å beneath it as cut"]}, "method": {"name": "r²SCAN on a slab", "program": "dft", "known_error": "In our r²SCAN tests, work functions were 0.2 eV too low on average and up to 0.7 (37 faces of 16 crystals), and five elements' mean surface energies within 21% of measurement; compounds' are untested."}, "notes": ["The surface stress is rough: in our test on one face of a metal, it went from 0.8 to 1.9 N/m with the mesh and the thickness.", "The cut leaves half of one plane on each side, and a face that ends in a whole plane can have very different values.", "The cut breaks 15.7 Sc–Al (2.90 to 2.97 Å), 13.1 Sc–Sc (3.35 to 3.43 Å), 7.9 Sc–Ag (2.95 Å), 7.9 Sc–Ga (2.92 Å) and 6.6 Ag–Al (3.35 Å) bonds per nm², for the two new faces together.", "The slab's two sides differ, so its energy and stress are their means, and any pair of numbers is in the order of the terminations.", "The slab is bare and stoichiometric. A learned potential (PET-OMat) chose its cut and starting positions, from which r²SCAN relaxed it, with its middle held. A reconstruction may have been missed, and no other thickness was tried."], "structure": {"cell": {"a": 4.789, "c": 23.502}, "sites": [["Sc", "6c", 0, 0, 0.1263], ["Sc", "6c", 0, 0, 0.3766], ["Ag", "3a", 0, 0, 0], ["Ga", "3b", 0, 0, 0.5], ["Al", "6c", 0, 0, 0.2527]], "relaxed_in": "r²SCAN", "starting_structure": "a calculated one from the Alexandria database", "slab": {"atoms": 48, "thickness_A": 12.3, "surface_cell": {"a": 8.31, "b": 9.58, "gamma": 73.2}}}, "values": {"mean_surface_energy_J_per_m2": 1.5, "work_function_eV": [3.53, 3.49], "mean_tensile_surface_stress_averaged_over_directions_N_per_m": 1.1, "outer_atoms_move_out_from_slab_middle_A": [{"Al": -0.28}, {"Al": -0.15}]}, "ground_state": {"method": "r²SCAN", "program": "dft", "energy_above_hull_meV_per_atom": 45, "magnetic_order": "none"}, "notes_on_the_results": {"notes": ["Another cut of this face gives 1.54 J/m², as the mean of its two sides.", "Another cut of this face gives 1.52 J/m²."]}, "run_times": {"this_property": ["The learned potential PET-OMat, first guess at the structure, which DFT may not use (8 atoms): 8 s on 4 vCPUs (Intel Xeon).", "The learned potential PET-OMat, screening and relaxations of candidate slabs, 3 runs (at most 112 atoms): from 44 s (1 face) to 4.3 min (15 faces) on 16 vCPUs (AMD EPYC), summing to 5.8 min.", "r²SCAN relaxation in a fixed cell, 6 runs (cell with vacuum): from 22 s (16 atoms, 64 k-points, 5 steps) to 4.5 min (48 atoms, 20 k-points, 6 steps) on 16 vCPUs (Intel Xeon), summing to 11 min.", "r²SCAN single point, 11 runs: from 15 s (8 atoms, 1,296 k-points) to 2.5 min (48 atoms, 42 k-points, cell with vacuum) on 16 vCPUs, summing to 14 min.", "Together these used 8.2 vCPU-hours.", "These runs were for 6 cuts of its faces together."]}}